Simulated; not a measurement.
{"formula": "Mg2Pd2AgZn5", "space_group": "P4/mbm", "property": "optical response and colour of a metal", "method": {"name": "r²SCAN", "program": "dft", "known_error": "In our tests on 21 metals, its reflectance near 633 nm missed the measured one by 4 percentage points in the median, but by 19 to 28 in copper, TiN and AuAl₂, and in an earlier test by 38 in VN."}, "notes": ["The spectrum is that of independent particles, without local fields or spin–orbit coupling. The free electrons' damping isn't calculated, but taken as 0.1 eV. The transitions between bands are smeared by 0.1 eV, and their lifetimes, which would smooth peaks and dips, are left out.", "A reflectance is a flat surface's at normal incidence, and the colour is that of its mirror reflection in daylight. They and ε are means over polarisations. The film is free-standing and has that mean ε, and the sunlight is AM1.5G. The sphere is far smaller than the wavelength, and a value for a range is a mean over photon energy.", "The lowest plasmon is taken as the first energy at which ε₁ rises through zero with an ε₂ under 2, or under 5 if that zero is sharp. The strongest peak of energy loss can lie far higher. Over 8 eV ε₁ often grazes zero, so the plasmon can be many eV wide, and another zero could have counted. Its energy hasn't been tested against measurement."], "structure": {"cell": {"a": 8.808, "c": 4.129}, "sites": [["Mg", "4g", 0.1728, 0.6728, 0], ["Pd", "4g", 0.3782, 0.8782, 0], ["Ag", "2a", 0, 0, 0], ["Zn", "2c", 0, 0.5, 0.5], ["Zn", "8j", 0.076, 0.2008, 0.5]], "relaxed_in": "r²SCAN", "starting_structure": "a calculated one from the Alexandria database"}, "values": {"unscreened_plasma_energy_of_free_electrons_eV": 5.78, "least_unscreened_plasma_energy_over_polarisations_eV": 5.52, "polarisation_of_plasmon_and_onset": "along c", "lowest_plasmon_eV": 11.63, "interband_onset_eV": null, "reflectance_percent": {"450 nm": 68, "550 nm": 80, "633 nm": 82, "650 nm": 81}, "permittivity_at_633_nm": {"ε1": -21, "ε2": 13}, "interband_ε2": {"0.5 eV": 117, "0.75 eV": 95, "1 eV": 53, "1.25 eV": 33, "1.5 eV": 23, "2 eV": 12, "3 eV": 6.5, "5 eV": 4.1}, "plasmonic_quality_−ε1/ε2_at_633_nm": 1.7, "colour_CIELAB": {"L*": 91, "a*": -2, "b*": 8, "C*": 9}, "sunlight_absorbed_by_an_opaque_piece_percent": 20, "daylight_through_a_10_nm_film_percent": 30, "width_of_hyperbolic_range_eV": 0.0, "absorption_of_a_small_sphere_in_water_um2_per_um3": {"400 to 700 nm": 19, "700 to 1350 nm": 2.1}, "mean_interband_ε2_from_800_to_2500_nm": 61}, "ground_state": {"method": "r²SCAN", "program": "dft", "energy_above_hull_meV_per_atom": 70, "magnetic_order": "none"}, "notes_on_the_results": {"notes": ["The free electrons' plasma energy is 5.78 eV (5.5 across c and 6.3 along c). The plasmon is given for light polarised along c, where the crystal conducts best. With the transitions between bands, the lowest plasmon lies at 11.63 eV, where that polarisation's ε₁ rises through zero and ε₂, with the free electrons' part, is 1.3.", "For light polarised along c, the ε₂ of the transitions between bands is already over 1 at 0.3 eV, the lowest energy that is looked at, so no onset is given. A clear window, in which it stays under 1 just above the plasmon, is looked for only where the plasmon lies under 5 eV.", "At 633 nm, depending on the polarisation, it reflects 79% across c and 86% along c, a contrast of 7 points.", "The absorption of a small sphere of it in water has no strong, clear peak between 0.5 and 5 eV, but rises to 130 μm² per μm³ by 5 eV. The sphere's plasmon needs ε₁ near −3.5 and a small ε₂."]}, "run_times": {"this_property": ["r²SCAN single point with independent-particle optics (20 atoms, 192 k-points, 96-point k-mesh for the optics, 256 bands, k·p interpolation between the k-points): 3.7 min on 4 vCPUs (AMD EPYC)."]}}